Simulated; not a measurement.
{"formula": "GaAl3N4", "space_group": "Pm", "property": "core-level shift in X-ray photoemission", "of": {"line": "Ga 2p", "reference": "gallium, in space group 64"}, "method": {"name": "r²SCAN without spin–orbit coupling, with a core electron taken out of one atom in a supercell of 64 atoms, and the valence electrons relaxed (ΔSCF). Our own script subtracts the reference crystal's result", "program": "VASP 6.6.1, with our DFT code and pydefect 0.10.1 for a charged supercell's images", "known_error": "In our tests on 31 lines of mostly covalent crystals with a gap and no oxygen or halogen, it missed the measured shifts by 0.3 eV on average, usually too high, and by about 0.9 in diamond, AlN and ZnS, while in ionic oxides most shifts were about 1 eV too high."}, "notes": ["The hole leaves the supercell charged. The screening part includes a correction of +0.53 eV for its periodic images, with the electrons' permittivity of 4.4 to 4.6 that our DFT code gives in r²SCAN.", "Counted from the valence band's top, as the known error's measurements of such crystals are too, a shift tells as much of that top as of the atom's charge. Counted from the Fermi level, as most spectra are, the line would lie higher by up to that top's real distance from the conduction band. The top is r²SCAN's, whose error differs between kinds of state, so a small shift between two crystals with unlike tops may be the functional's.", "A positive shift is a higher binding energy than the reference's. The initial-state part is from the level's depth in the ground state, and the screening part is positive where the hole is screened less well than in the reference. Satellites, vibrations and surfaces are left out.", "The level's depth is from the crystal's own cell, and the screening part from two runs of the supercell with the same settings, with the hole and without. There the hole's atom is a species of its own, and the others may have softer PAW files.", "The reference was calculated at its measured structure.", "The remaining notes are on the crystal's structure and ground state.", "The gap in r²SCAN is typically 20 to 30% too narrow, by our tests."], "structure": {"cell": {"a": 5.038, "b": 3.125, "c": 5.411, "beta": 90.04}, "sites": [["Ga", "1a", 0, 0, 0], ["Al", "1a", 0.4985, 0, 0.3346], ["Al", "1b", 0.4988, 0.5, 0.8313], ["Al", "1b", 0.9992, 0.5, 0.4989], ["N", "1a", 0.3888, 0, 0.9999], ["N", "1a", 0.8761, 0, 0.3403], ["N", "1b", 0.3768, 0.5, 0.4991], ["N", "1b", 0.8741, 0.5, 0.8255]], "relaxed_in": "r²SCAN", "starting_structure": "a calculated one from the Materials Project"}, "values": {"binding_energy_from_the_valence_band_top_eV": 1115.24, "binding_energy_shift_eV": -1.16, "initial_state_part_eV": -2.77, "screening_part_eV": 1.6, "counted_from": "the valence band's top", "reference_counted_from": "the Fermi level"}, "ground_state": {"method": "r²SCAN", "program": "our DFT code", "energy_above_hull_meV_per_atom": 4, "magnetic_order": "none"}, "run_times": {"this_property": ["Our DFT code, r²SCAN DFPT permittivity and Born charges with their ground state (8 atoms, 108 k-points, 108-point k-mesh for the density and further k-points of its own for the field's response): 5 s on 16 vCPUs (AMD EPYC).", "pydefect, image-charge correction: 2 s on 4 vCPUs (AMD EPYC).", "Its runs, timed or not, include those on its reference."]}}